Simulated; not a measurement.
{"formula": "ScHfInAl", "space_group": "P4mm", "property": "magnetic moments under pressure", "method": {"name": "r²SCAN, from cells of slightly less and more volume with the shape and atoms relaxed, at 0 K", "program": "dft", "known_error": "In our tests of r²SCAN on three strongly magnetic metals, the net moment's fall with pressure was within 12% of the measured one in two of them, but three times too small in YFe₂, and in 29 crystals whose d ln m/d ln V was 1 or more, another meta-GGA found no magnetic order in half, and typically differed by a factor of two in the rest."}, "notes": ["The values leave out spin–orbit coupling.", "The remaining notes are on the crystal's structure and ground state.", "r²SCAN can give a metal moments that are too large, or that the real one lacks, and can choose the wrong order."], "caution": "The crystal's structure or ground state is in some doubt; see the notes after the results.", "values": {"log_moment_slope_with_log_volume": 2.03, "hydrostatic_bulk_modulus_GPa": 91.7}, "structure": {"cell": {"a": 3.054, "c": 8.717}, "sites": [["Sc", "1a", 0, 0, 0], ["Hf", "1a", 0, 0, 0.4667], ["In", "1b", 0.5, 0.5, 0.7323], ["Al", "1b", 0.5, 0.5, 0.2376]], "relaxed_in": "r²SCAN", "starting_structure": "a calculated one from the Alexandria database"}, "ground_state": {"method": "r²SCAN", "program": "dft", "energy_above_hull_meV_per_atom": 96, "magnetic_order": "ferromagnetic", "kind_of_order_is_decided_in_this_method": false}, "notes_on_the_results": {"notes": ["With 2% less and more volume (steps of 0.02 in ln V), and the shape and atoms relaxed, in the same magnetic order, the pressure changes by +1.91 and −1.76 GPa, which is a bulk modulus of 91.7 GPa. Each 1% of volume changes a by 0.35% and c by 0.31%.", "The integral of the spin density's size, which is 0.15 μB per atom, changes by −4.01% when squeezed and by +4.13% when stretched, so d ln m/d ln V is 2.03. The net moment changes by −0.023 and +0.023 μB per formula unit.", "The remaining notes are on the crystal's structure and ground state.", "The magnetic order is undecided, since the lowest states are too close to rank with confidence."]}, "run_times": {"this_property": ["r²SCAN relaxation in a fixed cell, 7 runs (4 atoms, 2,560 k-points, spin-polarised): from 13 s (1 step) to 58 s (4 steps) on 16 vCPUs, summing to 3.0 min."]}}